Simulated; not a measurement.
{"formula": "Cs2Se5", "space_group": "P2_12_12_1", "property": "effective masses", "method": {"name": "r²SCAN+rVV10 without spin–orbit coupling or phonons, as the bare bands' conductivity masses, averaged over each edge's carriers at 300 K", "program": "The DFT code and BoltzTraP2 26.3.1", "known_error": "We have no test on bands as narrow as its holes', whose masses depend strongly on the functional, and whose real carriers often hop as small polarons, while in our tests the electrons' masses of 12 semiconductors were 8% off HSE06's."}, "notes": ["A carrier's mass is the harmonic mean over directions.", "The distance to the next band is the least at one k-point, among the states within 0.1 eV of the edge.", "The remaining notes are on the crystal's structure and ground state.", "The gap in r²SCAN+rVV10 is typically 20 to 30% too narrow, by our tests."], "structure": {"cell": {"a": 7.037, "b": 7.422, "c": 18.608}, "sites": [["Cs", "4a", 0.0832, 0.252, 0.1591], ["Cs", "4a", 0.1132, 0.4178, 0.5135], ["Se", "4a", 0.0416, 0.6232, 0.7994], ["Se", "4a", 0.0661, 0.7553, 0.1605], ["Se", "4a", 0.0727, 0.3695, 0.8764], ["Se", "4a", 0.0981, 0.9229, 0.5183], ["Se", "4a", 0.2519, 0.8463, 0.8473]], "relaxed_in": "r²SCAN+rVV10", "starting_structure": "a calculated one from the Materials Project"}, "values": {"electron_mass_mₑ": 1.2, "electron_masses_by_direction_mₑ": {"along c": 0.7, "along a": 1.4, "along b": 3.1}, "electron_density_of_states_mass_mₑ": 1.8, "effective_density_of_conduction_states_at_300_K_per_cm3": 5.8e+19, "conduction_bottom_at": "Γ", "distance_to_the_next_conduction_band_eV": 0.1, "hole_mass_mₑ": 3.3, "hole_masses_by_direction_mₑ": {"along a": 2.1, "along b": 3.1, "along c": 11}, "hole_density_of_states_mass_mₑ": 3.6, "effective_density_of_valence_states_at_300_K_per_cm3": 1.7e+20, "valence_top_at": "Γ", "distance_to_the_next_valence_band_eV": 0.0}, "ground_state": {"method": "r²SCAN+rVV10", "program": "dft", "energy_above_hull_meV_per_atom": 0, "magnetic_order": "none"}, "run_times": {"this_property": ["r²SCAN+rVV10 single point with band energies, 7 runs (28 atoms, 12 k-points): from 14 s (bands at 2 k-points) to 5.2 min (bands at 320 k-points) on 16 vCPUs (AMD EPYC), summing to 18 min.", "BoltzTraP2, band interpolation and Boltzmann transport (28 atoms, 11 bands, 457 irreducible k-points): 9 s on 4 vCPUs (AMD EPYC).", "Together these used 4.8 vCPU-hours."]}}